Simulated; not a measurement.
{"formula": "MnPd4Al", "space_group": "C2/m", "property": "Bader charges", "method": {"name": "r²SCAN, with Bader's analysis of the density", "program": "our DFT code", "known_error": "In our tests on over 100 crystals, our DFT code's and VASP's mean charges of an element differed by 0.01 e in the median, and by about 0.3 e at most, in perchlorates, where our DFT code's match a calculation with all the electrons."}, "notes": ["A Bader charge is not an oxidation state: in a salt it's usually smaller, and in an alloy it also counts how the atoms share the space.", "Our own script averages the atoms' charges, and gives any maximum of the density on a bond between two like atoms of a non-metal or metalloid to those atoms.", "Electrons between the atoms, as in an electride, count as an atom's unless the density has a maximum there.", "The remaining notes are on the crystal's structure and ground state.", "r²SCAN can give a metal moments that are too large, or that the real one lacks, and can choose the wrong order."], "caution": "The crystal's structure or ground state is in some doubt; see the notes after the results.", "structure": {"cell": {"a": 10.65, "b": 2.905, "c": 5.889, "beta": 105.91}, "sites": [["Mn", "2a", 0, 0, 0], ["Pd", "4i", 0.3439, 0, 0.1798], ["Pd", "4i", 0.3476, 0, 0.6654], ["Al", "2c", 0, 0, 0.5]], "relaxed_in": "r²SCAN", "starting_structure": "a calculated one from the Alexandria database"}, "values": {"mean_charges_e": {"Mn": 0.89, "Pd": -0.71, "Al": 1.96}, "mean_basin_volumes_Å3": {"Mn": 10.6, "Pd": 17.8, "Al": 5.8}}, "ground_state": {"method": "r²SCAN", "program": "our DFT code", "energy_above_hull_meV_per_atom": 31, "magnetic_order": "antiferromagnetic"}, "notes_on_the_results": {"notes": ["The remaining notes are on the crystal's structure and ground state.", "In its magnetic order, a distortion strains the crystal by up to 0.2%, which is averaged out in the structure that is given."]}, "run_times": {"this_property": ["Our DFT code, r²SCAN single point with Bader charges (12 atoms, 567 k-points, spin-polarised): 2.1 min on 16 vCPUs (Intel Xeon)."]}}